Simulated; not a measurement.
{"formula": "TiFe2Ir", "space_group": "F-43m", "property": "optical response and colour of a metal", "method": {"name": "r²SCAN", "program": "dft", "known_error": "In our tests on 21 metals, its reflectance near 633 nm missed the measured one by 4 percentage points in the median, but by 19 to 28 in copper, TiN and AuAl₂, and in an earlier test by 38 in VN."}, "notes": ["The spectrum is that of independent particles, without local fields or spin–orbit coupling. The free electrons' damping isn't calculated, but taken as 0.1 eV. The transitions between bands are smeared by 0.1 eV, and their lifetimes, which would smooth peaks and dips, are left out.", "A reflectance is a flat surface's at normal incidence, and the colour is that of its mirror reflection in daylight. They and ε are means over polarisations. The film is free-standing and has that mean ε, and the sunlight is AM1.5G. The sphere is far smaller than the wavelength, and a value for a range is a mean over photon energy. The dip is the lowest clear local minimum from 390 to 750 nm, and its place is only rough.", "These are the figures of the magnetic order that is given, and can change much with that order. The plasma energy and colour can be far off if the moments are false.", "The lowest plasmon is taken as the first energy at which ε₁ rises through zero with an ε₂ under 2, or under 5 if that zero is sharp. The strongest peak of energy loss can lie far higher. Over 8 eV ε₁ often grazes zero, so the plasmon can be many eV wide, and another zero could have counted. Its energy hasn't been tested against measurement.", "The remaining notes are on the crystal's structure and ground state.", "r²SCAN puts the magnetic metals Cr, Fe and Co too low in energy beside many of their compounds, so one that has been made can seem unstable, most of all where that element is among its competing phases.", "r²SCAN can give a metal moments that are too large, or that the real one lacks, and can choose the wrong order."], "values": {"unscreened_plasma_energy_of_free_electrons_eV": 3.2, "lowest_plasmon_eV": 15.17, "interband_onset_eV": null, "reflectance_percent": {"450 nm": 52, "550 nm": 56, "633 nm": 54, "650 nm": 55}, "permittivity_at_633_nm": {"ε1": 1.8, "ε2": 22}, "dip_in_reflectance": {"wavelength_nm": 470, "reflectance_percent": 50}, "interband_ε2": {"0.5 eV": 80, "0.75 eV": 79, "1 eV": 70, "1.25 eV": 35, "1.5 eV": 30, "2 eV": 22, "3 eV": 20, "5 eV": 8.7}, "colour_CIELAB": {"L*": 79, "a*": -2, "b*": 2, "C*": 3}, "sunlight_absorbed_by_an_opaque_piece_percent": 39, "daylight_through_a_10_nm_film_percent": 19, "absorption_of_a_small_sphere_in_water_um2_per_um3": {"400 to 700 nm": 11, "700 to 1350 nm": 4.1}, "mean_interband_ε2_from_800_to_2500_nm": 59}, "structure": {"cell": {"a": 5.983}, "sites": [["Ti", "4a", 0, 0, 0], ["Fe", "4b", 0.5, 0.5, 0.5], ["Fe", "4c", 0.25, 0.25, 0.25], ["Ir", "4d", 0.75, 0.75, 0.75]], "relaxed_in": "r²SCAN", "starting_structure": "a calculated one from the Open Quantum Materials Database"}, "ground_state": {"method": "r²SCAN", "program": "dft", "energy_above_hull_meV_per_atom": 51, "magnetic_order": "ferromagnetic"}, "notes_on_the_results": {"notes": ["The mean ε₁ first rises through zero at 0.29 eV, but with an ε₂ of 96 that is too damped to count as a plasmon. The lowest zero that is sharp, or has little loss, is the plasmon at 15.17 eV.", "Up to 8 eV, the mean ε₂ of the transitions between bands has local peaks of 93 at 0.8 eV and 25 at 3.8 eV. It is already over 1 at 0.3 eV, the lowest energy that is looked at, so no onset is given. A clear window, in which it stays under 1 just above the plasmon, is looked for only where the plasmon lies under 5 eV.", "The absorption of a small sphere of it in water has no strong, clear peak between 0.5 and 5 eV, but rises to 58 μm² per μm³ by 5 eV. The sphere's plasmon needs ε₁ near −3.5 and a small ε₂."]}, "run_times": {"this_property": ["r²SCAN single point with independent-particle optics (4 atoms, 16×16×16 k-mesh, 72 bands, k·p interpolation between the k-points, spin-polarised): 88 s on 4 vCPUs (AMD EPYC)."]}}